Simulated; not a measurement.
{"material": "amorphous Al₄₅La₃₂Hf₂₃ oxide", "nominal_atomic_percent": {"Al": 17.21, "Hf": 8.8, "La": 12.24, "O": 61.76}, "how_its_cells_were_made": "The learned potential PET-MAD-S 1.6 cooled 6 melts of about 102 atoms (starting temperature 4100 to 4500 K) at 90 to 98 K/ps, with its pressure corrected to DFT's, to 45% of their starting temperature, and then to 300 K in a few ps. VASP, in r²SCAN+rVV10 without spin, then relaxed each glass's atoms and volume at 0 K. Springs kept the hot anions from pairing. So fast a quench leaves more disorder than a real glass has, and the composition may really crystallise or unmix.", "cell": "Number 6 of 6. One cell's values scatter about the glass's.", "atoms_in_the_cell": {"Al": 17, "Hf": 9, "La": 13, "O": 63}, "structure": {"method": "A learned potential's quench, last relaxed in r²SCAN+rVV10 by our DFT code.", "cubic_cell_side_angstrom": 11.138, "positions_angstrom": {"Al": [[10.29, 4.02, 7.62], [0.88, 9.69, 8.08], [1.05, 2.64, 5.62], [3.99, 5.41, 2.54], [6.6, 0.59, 4.24], [6.79, 8.18, 7.37], [9.43, 6.48, 0.53], [5.12, 7.98, 10.09], [2.2, 2.46, 0.21], [7.76, 1.75, 6.86], [1.89, 10.83, 5.65], [1.96, 7.85, 10.13], [8.56, 0.58, 1.54], [9.19, 9.04, 2.66], [1.07, 6.82, 7.12], [7.49, 8.41, 0.74], [6.04, 5.66, 0.76]], "Hf": [[6.77, 4.53, 3.54], [3.61, 4.57, 6.06], [4.01, 10.41, 3.68], [10.29, 9.64, 0.12], [9.08, 2.36, 3.89], [6.07, 7.95, 3.79], [0.28, 5.06, 10.02], [6.94, 4.77, 7.67], [9.35, 7.94, 8.61]], "La": [[3.86, 8.0, 6.54], [7.25, 10.87, 9.72], [9.25, 6.43, 5.21], [0.95, 0.78, 2.42], [3.89, 4.49, 9.66], [11.06, 1.29, 9.15], [9.23, 10.37, 5.89], [4.91, 2.24, 1.85], [0.62, 4.46, 2.86], [1.31, 7.97, 3.44], [8.3, 3.2, 11.01], [3.38, 10.87, 10.49], [4.55, 1.13, 6.91]], "O": [[8.84, 4.51, 6.84], [7.8, 6.79, 7.82], [1.86, 10.35, 3.94], [6.86, 0.42, 6.01], [10.51, 9.74, 9.01], [7.09, 1.32, 0.73], [7.61, 8.09, 2.55], [8.33, 9.98, 1.31], [6.18, 8.33, 5.78], [2.22, 1.37, 5.72], [5.21, 6.3, 10.46], [8.28, 0.4, 3.45], [1.89, 11.0, 8.65], [1.29, 0.97, 0.05], [9.51, 8.77, 4.36], [6.93, 2.5, 3.82], [5.49, 6.4, 2.37], [0.25, 5.38, 7.95], [6.52, 2.97, 6.88], [6.03, 9.03, 0.0], [4.62, 4.46, 3.99], [10.31, 4.94, 0.7], [6.7, 4.17, 9.53], [2.16, 2.84, 1.9], [10.63, 10.16, 2.17], [8.83, 4.35, 3.8], [3.57, 0.07, 1.88], [4.42, 4.53, 1.05], [8.58, 8.76, 10.38], [1.86, 4.12, 5.14], [3.51, 8.54, 10.3], [5.15, 0.25, 8.96], [0.04, 2.36, 4.14], [7.66, 6.54, 0.46], [10.02, 3.6, 9.34], [10.14, 6.72, 10.02], [2.38, 6.01, 2.64], [2.72, 5.94, 7.18], [9.13, 1.66, 5.76], [1.95, 6.12, 10.31], [1.03, 8.97, 11.09], [3.55, 10.25, 5.91], [1.54, 3.49, 10.12], [10.98, 6.28, 3.84], [7.01, 6.2, 4.58], [6.03, 10.05, 3.64], [4.83, 1.06, 4.16], [5.28, 5.56, 6.91], [3.85, 2.2, 10.85], [1.68, 7.7, 5.65], [8.05, 9.36, 7.71], [6.9, 4.23, 1.55], [5.44, 8.33, 8.41], [1.61, 8.11, 8.36], [3.69, 3.26, 7.47], [0.15, 2.7, 7.11], [0.44, 10.34, 6.5], [9.59, 2.04, 1.93], [9.58, 0.44, 10.95], [10.49, 7.62, 7.02], [8.45, 1.27, 8.41], [4.03, 8.32, 3.86], [9.95, 7.88, 1.43]]}}, "density": {"method": "The volume that VASP's r²SCAN+rVV10 gave after the learned potential's quench.", "known_error": "It was 4% from the measured density (root mean square) in 45 oxide glasses and dense films.", "g_per_cm3": 5.86}, "thermal_conductivity": {"method": "Calculated by the harmonic theory of Allen and Feldman, in r²SCAN+rVV10 without spin, by our plane-wave PAW DFT code. That relaxed the cell's atoms again at its volume, to 0.003 eV/Å, and found its force constants by perturbation theory, at 500 eV and Γ. They were interpolated to 4×4×4 wavevectors, with the long-ranged forces of the Born charges. A mode's diffusivity sums its couplings to the others by the heat flux, and we gave that sum's delta function a Gaussian's standard deviation of 1.1 meV, which is four spacings of the lower half of the modes. The modes have Bose–Einstein statistics, and the structure is frozen at every temperature. Anharmonicity, the long free paths of sound waves, any electrons' heat and a film's interfaces are left out.", "known_error": "It usually reads low, and it failed its check on films. For about 55 bulk oxide glasses at room temperature, it gave a median 0.8 of the measured value, and 0.65 to 1.1 for eight in ten. About a quarter of those were measured as diffusivities, which we multiplied by our own heat capacities. For 19 oxide and nitride films the median was 0.8 too, but that range was 0.5 to 1.6, and it predicted the changes between one laboratory's films no better than assuming none. In–Zn and In–Ga–Zn oxides read 0.45 to 0.75, and no oxide of Hf or Zr could be checked. Other temperatures are nearly unchecked, and the cold values can be much lower still, as Si₃N₄'s was at 100 K.", "at_300_k_w_per_m_k": 0.743, "along_x_y_and_z_at_300_k_w_per_m_k": [0.737, 0.797, 0.695], "by_temperature_w_per_m_k": {"100 K": 0.371, "150 K": 0.51, "200 K": 0.614, "250 K": 0.689, "300 K": 0.743, "400 K": 0.811, "500 K": 0.849, "600 K": 0.872}}, "dielectric_response": {"method": "Perturbation theory in r²SCAN+rVV10 by our DFT code, on a shifted 2×2×2 mesh, with the ions' part from the harmonic modes at Γ. One soft mode can dominate that part in a cell.", "known_error": "These weren't themselves checked against measurements. In 356 oxide cells both constants were a median 2% above those of a method in VASP, whose static constant erred by about 25% against measured oxides. That one was 1.6 to 1.8 times too high for five of nine films with much La or Zr, and only 0.4 to 0.6 of the four highest measured constants, those of Nb₂O₅, SrTa₂O₆, LaLuO₃ and a bismuth borate.", "electronic_dielectric_constant": 3.63, "static_dielectric_constant": 16.1, "mean_born_charges_e": {"Al": 2.76, "Hf": 4.49, "La": 4.09, "O": -2.23}}, "run_times": ["r²SCAN+rVV10 relaxation, perturbation theory with a field and Allen–Feldman sums in our DFT code (102 atoms): 643 s on 16 vCPUs (AMD EPYC)."]}